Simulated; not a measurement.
{"subject": "Diffusion of one Mo adatom on Rh(100)", "series": ["Adatoms on Rh(100), in which the adatom changes", "Mo adatoms on metals' fcc (100) faces, in which the substrate's metal changes"], "substrate": "The cell has Rh₈₀ and one adatom, in 10.71 × 10.71 Å at 90°, and is 23.1 Å high. It was cut from the fcc crystal (a = 3.788 Å in r²SCAN+rVV10), with close-packed rows along x, and its lowest 32 atoms are held. The clean slab was relaxed in each semilocal method, also from one random shake, which found nothing lower by over 0.02 eV. No other reconstruction was tried, whatever the real face does.", "method": {"r²SCAN+rVV10": "Plane-wave PAW in the DFT code, with a cutoff of 450 eV (the middle of a smooth one), 3 × 3 k-points centred on Γ, Gaussian smearing of 0.15 eV extrapolated to zero, and a dipole correction. Spin is collinear, with a free moment. Each site and saddle is converged to 0.03 eV/Å on DFT's own forces, and each saddle's DFT curvature along its path is negative or nearly zero, unless a doubt says otherwise. Forces had an SCF tolerance of 1e-6 eV an atom, which is looser than the default. Each energy had the default, and the program's search for lower electronic states.", "PBEsol": "Converged in the same way at its own lattice constant (-0.2%), with a cutoff of 420 eV. Its points began at r²SCAN+rVV10's, and it had no search of its own for other sites or paths.", "RPBE": "Converged in the same way at its own lattice constant (+1.7%), with a cutoff of 420 eV. Its points began at r²SCAN+rVV10's, and it had no search of its own for other sites or paths.", "search": "The learned potential PET-MAD-S v1.6.0, corrected to this case's 17 r²SCAN+rVV10 points, proposed the structures. From 5 unlike places it found 1 site and traced 1 path between sites, and 2 exchanges with one surface atom, of which DFT followed the lowest if it came within about 0.6 eV of the hops. Every energy here is DFT's, but which sites a saddle joins, and the stability of each point in other directions, rest on that corrected potential.", "left_out": "The energies have no zero-point or thermal part, and no spin–orbit coupling. The cell is neutral, and the surface has no defects but those named."}, "known_errors": ["Against 87 measured barriers on flat faces, mostly of metals, r²SCAN+rVV10's median error is 26% (0.08 eV), more often too high than too low, which misses our mark of 20%. Between cases that share an adatom or a substrate and differ by over 0.1 eV, it has the right order in 169 of 186 pairs, with a mean error of 47% of the mean difference. The measurements have errors too, and those of different laboratories sometimes differ severalfold. On the 67 that all three have, the median errors are 25% in r²SCAN+rVV10, 26% in PBEsol and 19% in RPBE.", "Against 26 measured adsorption energies of metal atoms, nearly all on metals, r²SCAN+rVV10's median error is 26% (0.53 eV; always guessing the measured median gives 15%), and it binds too strongly in 21. That misses our mark of 10%.", "A harder search from other starts, begun on another potential, was made for 24 random cases of this sort. It changed none of 31 barriers by over 0.03 eV, and 2 more had a value in only one of the searches. Rearranged structures are only met by chance, and it met one over 0.1 eV below the usual search's lowest in 1 of those cases. In one its lowest site was 1.6 eV (20%) higher.", "In 15 random cases on flat metals, two more layers with a finer k-mesh and more vacuum changed barriers by a mean of 0.01 eV (2% of their mean size) and at most 0.03 eV, and adsorption energies by a mean of 0.04 eV (1% or less of their mean size) and at most 0.14 eV. In 1 case the larger cell gave no barrier. In one more the two cells' lowest sites were unlike structures, 2.8 eV apart.", "In 11 random cases on flat metals, a wider cell changed barriers by a mean of 0.01 eV (3% of their mean size) and at most 0.07 eV, and adsorption energies by a mean of 0.04 eV (1% of their mean size) and at most 0.11 eV. In one more the two cells' lowest sites were unlike structures, 1.1 eV apart."], "meanings": "An adsorption energy is from the clean slab and the free atom, and is negative where the atom binds. A barrier for hopping is the highest saddle on the lowest route that was found from the adatom's lowest site to a copy of it, less that site's energy. A structure counts as rearranged, and not as a site, if an atom of the slab has left its place, or if the adatom lies over 2 Å below where it would touch the slab from above (by covalent radii). In an exchange the adatom takes a surface atom's place, and that atom becomes the adatom. Its barrier also counts from the lowest site.", "doubts": ["Some of these results are doubtful; see the notes after them."], "energies_eV": {"barrier for hopping, in the easiest direction": {"r²SCAN+rVV10": 1.274, "PBEsol": 1.277, "RPBE": 1.195}, "barrier for exchange with a surface atom": {"r²SCAN+rVV10": 0.941, "PBEsol": 1.018, "RPBE": 0.816}, "adsorption energy": {"r²SCAN+rVV10": -5.425, "PBEsol": -6.458, "RPBE": -5.06}}, "agreement_between_methods": ["The barrier for hopping spans 0.082 eV among these 3 methods, or 7% of their mean size.", "The adsorption energy spans 1.398 eV among these 3 methods, or 25% of their mean size.", "Of the easiest hop and exchange, exchange is lower in r²SCAN+rVV10, PBEsol and RPBE.", "They agree on the sign of each energy that more than one of them gives."], "rates_per_second": {"about": "At 25, 100, 250 and 400 °C, for crossing one copy of that saddle from the site that its barrier counts from, by transition-state theory with no tunnelling or recrossing. Every method takes r²SCAN+rVV10's prefactors, which treat the adatom alone, on a held slab, as a quantum harmonic oscillator. The prefactors haven't been checked against measurements, and an error of 0.1 eV in a barrier changes a rate 49-fold at 25 °C and 5.6-fold at 400 °C.", "hopping, in the easiest direction": {"prefactor": "3.6e12, 3.6e12, 3.6e12, 3.6e12 (from vibrations of 4.1, 4.1 and 6.5 THz at the site, and 5.2 and 6.0 THz across the saddle)", "r²SCAN+rVV10": "1.1e-9, 2.3e-5, 1.9e0, 1.0e3", "PBEsol": "9.5e-10, 2.1e-5, 1.8e0, 9.9e2", "RPBE": "2.3e-8, 2.6e-4, 1.1e1, 4.1e3", "fastest_over_slowest": "24, 13, 6.2, 4.1"}, "exchange with a surface atom": {"prefactor": "3.6e12, 3.6e12, 3.6e12, 3.6e12 (assumed to be that for hopping in the easiest direction, so these rates may be tenfold off or more)", "r²SCAN+rVV10": "4.5e-4, 7.1e-1, 3.1e3, 3.2e5", "PBEsol": "2.3e-5, 6.5e-2, 5.6e2, 8.6e4", "RPBE": "5.9e-2, 3.5e1, 5.0e4, 2.8e6", "fastest_over_slowest": "2.6e3, 5.3e2, 88, 33"}}, "routes_in_r²SCAN+rVV10": {"barrier for hopping, in the easiest direction": "Routes of this height span the whole plane. On the corrected potential one of them has 1 move, of 2.7 Å, and advances by (0.0, 2.7) Å.", "barrier for exchange with a surface atom": "On the corrected potential the Rh atom that is pushed out ends 3.5 Å from where the adatom was."}, "sites_and_saddles_in_r²SCAN+rVV10": {"lowest site": {"place": "a fourfold hollow", "nearest_neighbours_A": "4 Rh at 2.37", "height_over_the_clean_slab's_outermost_atom_A": 1.49, "most_displaced_atom_of_the_slab": "Rh, by 0.14 Å", "adatom's_Bader_charge_e": 0.79, "adatom's_Hirshfeld_moment_muB": 0.0, "change_in_the_work_function_eV": -0.63, "atoms_around_the_adatom_A": "Mo 0.00 0.00 0.00; Rh -1.37 1.37 -1.36; Rh -1.37 -1.37 -1.36; Rh 1.37 1.37 -1.36; Rh 1.37 -1.37 -1.36; Rh 0.00 0.00 -3.29"}, "saddle of the hop": {"energy_over_the_lowest_site_eV": 1.274, "place": "a bridge", "nearest_neighbours_A": "2 Rh at 2.20", "height_over_the_clean_slab's_outermost_atom_A": 1.66, "most_displaced_atom_of_the_slab": "Rh, by 0.17 Å", "adatom's_Bader_charge_e": 0.7, "adatom's_Hirshfeld_moment_muB": 1.21, "cell's_moment_muB": 0.74, "change_in_the_work_function_eV": -0.56, "adatom's_rough_share_of_the_motion_along_the_path": 0.94, "atoms_around_the_adatom_A": "Mo 0.00 0.00 0.00; Rh 1.50 0.00 -1.61; Rh -1.50 0.00 -1.61; Rh 1.34 -2.67 -1.62; Rh 1.34 2.67 -1.62; Rh -1.34 -2.67 -1.62; Rh -1.34 2.67 -1.62; Rh 0.00 -1.34 -3.45; Rh 0.00 1.34 -3.45"}, "saddle of the exchange": {"energy_over_the_lowest_site_eV": 0.941, "nearest_neighbours_A": "1 Rh at 2.26, 2 Rh at 2.30, 1 Rh at 2.52, 1 Rh at 2.58", "height_over_the_clean_slab's_outermost_atom_A": 0.8, "most_displaced_atom_of_the_slab": "Rh, by 1.24 Å, with its neighbours 1 Mo at 2.26, 2 Rh at 2.46 Å", "adatom's_Bader_charge_e": 0.85, "adatom's_Hirshfeld_moment_muB": 0.0, "change_in_the_work_function_eV": -0.12, "adatom's_rough_share_of_the_motion_along_the_path": 0.36, "atoms_around_the_adatom_A": "Mo 0.00 0.00 0.00; Rh -1.60 -1.60 0.10; Rh -1.18 1.86 -0.66; Rh 1.86 -1.18 -0.66; Rh 1.71 1.71 -0.72; Rh 0.31 0.31 -2.54; Rh -2.34 0.36 -2.57; Rh 0.36 -2.34 -2.57; Rh -3.79 -0.94 -0.80; Rh -0.94 -3.79 -0.80; Rh 0.35 3.01 -2.61; Rh 3.01 0.35 -2.61; Rh -2.30 -2.30 -2.55; Rh -3.74 1.71 -0.81; Rh 1.71 -3.74 -0.81"}, "end of the exchange": {"nearest_neighbours_A": "1 Rh at 2.34, 3 Rh at 2.61, 2 Rh at 2.64, 1 Rh at 2.68, 2 Rh at 2.73", "height_over_the_clean_slab's_outermost_atom_A": 0.05, "most_displaced_atom_of_the_slab": "Rh, by 2.37 Å, with its neighbours 1 Mo at 2.34, 2 Rh at 2.58, 1 Rh at 2.69 Å", "place": "in the place of the atom that it pushed out", "adatom's_Bader_charge_e": 1.03, "adatom's_Hirshfeld_moment_muB": 0.0, "change_in_the_work_function_eV": -0.33, "atoms_around_the_adatom_A": "Mo 0.00 0.00 0.00; Rh -1.17 -1.17 1.65; Rh 0.01 2.61 -0.04; Rh 2.61 0.01 -0.04; Rh -1.32 -1.32 -1.83; Rh -1.32 1.33 -1.85; Rh 1.33 -1.33 -1.85; Rh 1.34 1.34 -1.89; Rh -2.73 0.01 -0.03; Rh 0.01 -2.73 -0.03; Rh -2.67 -2.67 -0.01; Rh 0.00 -0.01 -3.78; Rh 2.67 2.67 -0.06; Rh -2.69 2.67 -0.05; Rh 2.67 -2.69 -0.05"}}, "clean_surface": {"work_function_eV": {"r²SCAN+rVV10": 5.21, "PBEsol": 5.24, "RPBE": 4.9}, "top_layer's_d_band_centre_from_the_Fermi_level_eV": {"r²SCAN+rVV10": {"Rh": -1.83}}}, "free_atom": {"moment_muB": {"r²SCAN+rVV10": 6.0, "PBEsol": 6.0, "RPBE": 6.0}}, "notes_on_the_results": {"doubts": ["For the clean slab, the program warned in r²SCAN+rVV10 that it couldn't rule out a lower magnetic state.", "For the lowest site, saddle of the hop, saddle of the exchange and end of the exchange, the program warned in r²SCAN+rVV10 that it couldn't confirm the electronic state as the lowest."]}, "run_times": ["r²SCAN+rVV10 relaxation of a bulk metal in the DFT code (1 atoms): 9 s on 8 vCPUs (AMD EPYC).", "r²SCAN+rVV10 relaxation of a clean slab (80 atoms): 1,579 s on 16 vCPUs (AMD EPYC).", "search for sites and paths on the learned potential PET-MAD-S v1.6.0 (81 atoms): 421 s on 8 vCPUs (AMD EPYC).", "r²SCAN+rVV10 single points that steer the search in the DFT code, 3 runs (81 atoms): 472 to 1,121 s each on 16 vCPUs (AMD EPYC, Intel Xeon).", "search for sites and paths on the learned potential PET-MAD-S v1.6.0, corrected to the DFT points so far, 3 runs (81 atoms): 192 to 330 s each on 8 vCPUs (AMD EPYC, Intel Xeon).", "r²SCAN+rVV10 points that settle a minimum, and its search for lower states, in the DFT code, 2 runs (81 atoms): 3,103 to 3,606 s each on 16 vCPUs (AMD EPYC).", "r²SCAN+rVV10 points that settle a saddle, and its search for lower states, in the DFT code, 2 runs (81 atoms): 4,246 to 6,057 s each on 16 vCPUs (AMD EPYC, Intel Xeon).", "r²SCAN+rVV10 single point of a clean slab, with the search for lower states, in the DFT code (80 atoms): 1,683 s on 16 vCPUs (AMD EPYC).", "r²SCAN+rVV10 states of a free atom in the DFT code (1 atoms): 25 s on 8 vCPUs (AMD EPYC).", "r²SCAN+rVV10 single points for the adatom's vibrations in the DFT code, 2 runs (81 atoms): 369 to 1,181 s each on 16 vCPUs (AMD EPYC).", "PBEsol relaxation of a bulk metal in the DFT code (1 atoms): 8 s on 8 vCPUs (AMD EPYC).", "PBEsol relaxation of a clean slab, 2 runs (80 atoms): 23 to 301 s each on 16 vCPUs (AMD EPYC).", "PBEsol single point of a clean slab, with the search for lower states, in the DFT code (80 atoms): 259 s on 16 vCPUs (AMD EPYC).", "PBEsol states of a free atom in the DFT code (1 atoms): 10 s on 8 vCPUs (AMD EPYC).", "PBEsol points that settle a minimum, and its search for lower states, in the DFT code (81 atoms): 425 s on 16 vCPUs (Intel Xeon).", "PBEsol points that settle a saddle, and its search for lower states, in the DFT code, 2 runs (81 atoms): 689 to 903 s each on 16 vCPUs (AMD EPYC, Intel Xeon).", "RPBE relaxation of a bulk metal in the DFT code (1 atoms): 8 s on 8 vCPUs (AMD EPYC).", "RPBE relaxation of a clean slab, 2 runs (80 atoms): 21 to 274 s each on 16 vCPUs (AMD EPYC).", "RPBE single point of a clean slab, with the search for lower states, in the DFT code (80 atoms): 300 s on 16 vCPUs (AMD EPYC).", "RPBE states of a free atom in the DFT code (1 atoms): 9 s on 8 vCPUs (AMD EPYC).", "RPBE points that settle a minimum, and its search for lower states, in the DFT code (81 atoms): 458 s on 16 vCPUs (AMD EPYC).", "RPBE points that settle a saddle, and its search for lower states, in the DFT code, 2 runs (81 atoms): 635 to 793 s each on 16 vCPUs (Intel Xeon)."]}